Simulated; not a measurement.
{"formula": "CuSe", "space_group": "F-43m", "property": "plasma frequency and Fermi velocity", "method": {"name": "r²SCAN", "program": "The DFT code and BoltzTraP2 26.3.1", "known_error": "In our tests on 28 metals, its plasma frequencies missed the measured ones by 13% in the median and were mostly too high, most of all in the magnets Fe and FeSn, at 1.7 and 2.6 times the measured."}, "notes": ["BoltzTraP2 interpolated the bands from 165 irreducible k-points. The sums over the Fermi surface are at 300 K, without spin–orbit coupling. The plasma frequency is Drude's, unscreened. All electrons are taken to have one mean free path λ, which isn't calculated. Correlations that make electrons heavier are left out."], "values": {"plasma_frequency_eV": 5.81, "rms_fermi_velocity_1e5_m_per_s": 5.68, "resistivity_times_mean_free_path_1e-16_ohm_m2": 8.6}, "structure": {"cell": {"a": 5.44}, "sites": [["Cu", "4a", 0, 0, 0], ["Se", "4c", 0.25, 0.25, 0.25]], "relaxed_in": "r²SCAN", "starting_structure": "a calculated one from the Alexandria database"}, "ground_state": {"method": "r²SCAN", "program": "dft", "energy_above_hull_meV_per_atom": 15, "magnetic_order": "none"}, "notes_on_the_results": {"notes": ["On their own k-mesh, these sums have 0.81 states per eV and atom at the Fermi level.", "The remaining notes are on the crystal's structure and ground state.", "The crystal lies 15 meV per atom above another structure of this formula, one from our own calculations in space group P-3m1."]}, "run_times": {"this_property": ["r²SCAN single point with band energies, 3 runs (2 atoms, 10×10×10 k-mesh): from 11 s (bands at 72 k-points) to 14 s (bands at 165 k-points) on 4 vCPUs (Intel Xeon), summing to 38 s.", "BoltzTraP2, band interpolation and Boltzmann transport, 2 runs (2 atoms, 3 bands): 10 s (165 irreducible k-points) and 11 s (72 irreducible k-points) on 4 vCPUs (Intel Xeon).", "Together these used 3.9 vCPU-minutes."]}}